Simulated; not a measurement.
{"formula": "Sr2Zn5Sn3", "space_group": "Ibam", "property": "relaxed structure and formation energy", "method": {"name": "r²SCAN", "program": "dft", "known_error": "On alloys and other crystals with few anions or none in our tests, it missed measured formation enthalpies by 0.05 eV per atom and volumes by 1.5% on average. Its competing phases and elements may have used any of our builds. Put on one zero, their energies agreed within 0.13 meV per atom in nine of ten, but about one magnetic run in fifty ended in another state."}, "notes": ["A learned potential took the relaxation's first steps, and DFT finished it. No distortion of lower symmetry was looked for, except any that an order of spins or orbitals brings, so the crystal may be unstable against one.", "The values with spin–orbit coupling rest on a further run, with no atom moved. All the others leave it out.", "The hull is built from a list of measured and predicted phases of these elements, in the same method. Most of those were relaxed by a learned potential and then loosely by DFT, which in a few left the potential's cell as it was.", "The states at the Fermi level are averaged over about 0.1 eV.", "A label such as Zn1 counts that element's sites, in the structure's order.", "The formation energy is relative to fcc Sr (ferromagnetic in r²SCAN, unlike the real metal; the moments lower that metal by about 8 meV per Sr atom), hcp Zn and grey Sn.", "r²SCAN puts grey tin, the reference for Sn, about 0.1 eV per atom too far below white tin, the metal (against the real difference in Mehl et al., arXiv:2010.07168). So a metal's formation energy can be about 0.1 eV too high for each Sn atom, as our fit to measured intermetallics also finds, with a wide scatter. That changes its energy above the hull only where elemental Sn is a competing phase."], "values": {"formation_energy_eV_per_atom": -0.388, "energy_above_hull_meV_per_atom": 20, "cohesive_energy_eV_per_atom": 2.46, "band_gap_eV": 0.0, "states_at_fermi_level_per_eV_per_atom": 0.27, "unenhanced_sommerfeld_coefficient_mJ_per_K2_per_mol_of_atoms": 0.65, "density_g_per_cm3": 6.2, "volume_Å3_per_atom": 22.99, "magnetic_order": "none", "formation_energy_with_spin_orbit_eV_per_atom": -0.389, "band_gap_with_spin_orbit_eV": 0.0, "states_at_fermi_level_with_spin_orbit_per_eV_per_atom": 0.28, "dimensions_of_bonding": 3, "is_polar": false, "nearest_neighbours_Å": {"Zn–Zn": 2.59, "Zn–Sn": 2.66, "Sr–Zn": 3.34}, "neighbours": {"Sr": "10 Zn at 3.34 to 3.65 Å and 6 Sn at 3.42 to 3.64 Å [1 more Sn at 4.36 Å]", "Zn1": "4 Sn at 2.75 Å, 4 Zn (2 at 3.18 and 2 at 3.25 Å) and 4 Sr at 3.60 Å", "Zn2": "5 Zn (2 at 2.59, 2 at 3.18 and 1 at 3.25 Å), 3 Sn (2 at 2.74 and 1 at 3.09 Å) and 4 Sr (2 at 3.62 and 2 at 3.65 Å) [distorted cuboctahedron]", "Zn3": "2 Zn at 2.59 Å, 3 Sn (1 at 2.66 and 2 at 2.78 Å) and 4 Sr (1 at 3.34, 2 at 3.46 and 1 at 3.55 Å)", "Sn1": "6 Zn (4 at 2.78 and 2 at 3.09 Å), 2 Sn at 3.18 Å and 4 Sr at 3.64 Å [distorted cuboctahedron]", "Sn2": "5 Zn (1 at 2.66, 2 at 2.74 and 2 at 2.75 Å) and 4 Sr (1 at 3.42, 2 at 3.43 and 1 at 3.45 Å)"}, "lowest_mixture_of_other_formulas": [{"formula": "Sr4Zn51", "space_group": "R-3", "share_of_atoms": 0.512, "formation_energy_eV_per_atom": -0.219, "structure_is_from": "the Materials Project"}, {"formula": "SrSn2", "space_group": "P6_3mc", "share_of_atoms": 0.412, "formation_energy_eV_per_atom": -0.604, "structure_is_by_analogy": true}, {"formula": "SrZnSn", "space_group": "P6_3/mmc", "share_of_atoms": 0.077, "formation_energy_eV_per_atom": -0.62, "structure_is_from": "the Materials Project"}], "energy_above_that_mixture_meV_per_atom": 20}, "structure": {"cell": {"a": 11.403, "b": 12.685, "c": 6.357}, "sites": [["Sr", "8j", 0.2478, 0.1234, 0], ["Zn", "4a", 0, 0, 0.25], ["Zn", "8g", 0, 0.2564, 0.25], ["Zn", "8j", 0.1319, 0.3653, 0], ["Sn", "4b", 0.5, 0, 0.25], ["Sn", "8j", 0.1347, 0.8714, 0]], "relaxed_in": "r²SCAN", "before_relaxation": {"source": "a calculated one from the Alexandria database", "space_group": "Ibam", "cell": {"a": 11.463, "b": 12.885, "c": 6.421}, "sites": [["Sr", "8j", 0.2485, 0.1234, 0], ["Zn", "4a", 0, 0, 0.25], ["Zn", "8g", 0, 0.2557, 0.25], ["Zn", "8j", 0.1318, 0.3643, 0], ["Sn", "4b", 0.5, 0, 0.25], ["Sn", "8j", 0.1345, 0.8719, 0]]}}, "notes_on_the_results": {"notes": ["Learned potentials relaxed some other structures of this formula and put them higher, and DFT didn't calculate them, so one may still be lower. The nearest is in space group P4mm, and is estimated to lie about 25 meV per atom higher.", "The relaxed crystal is itself among the listed phases, one from Alexandria.", "No lower state came from starting with parallel spins.", "Its electrons could fill whole bands, but these overlap the next by at least 0.81 eV."]}, "run_times": {"relaxation_and_ground_state": ["The learned potential PET-MAD, first guess at the structure, which DFT may not use (20 atoms): 11 s on 4 vCPUs (AMD EPYC).", "r²SCAN single point, 2 runs (20 atoms): 18 s (24 k-points, spin-polarised) and 27 s (81 k-points, light settings) on 4 vCPUs.", "r²SCAN single point, 3 runs (20 atoms): from 12 s (81 k-points, spin-polarised, light settings) to 16 s (256 k-points) on 16 vCPUs (AMD EPYC), summing to 42 s.", "r²SCAN relaxation, 2 runs (20 atoms): 18 s (96 k-points, 5 steps) and 28 s (256 k-points, 4 steps) on 16 vCPUs (AMD EPYC).", "r²SCAN single point with band energies (20 atoms, 96 k-points, bands at 117 k-points): 32 s on 16 vCPUs (AMD EPYC).", "r²SCAN single point with density of states (20 atoms, 45 k-points, 360-point k-mesh for the density of states): 19 s on 16 vCPUs (AMD EPYC).", "r²SCAN+SOC single point with density of states (20 atoms, 45 k-points, 360-point k-mesh for the density of states): 51 s on 16 vCPUs (AMD EPYC).", "Together these used 54 vCPU-minutes."]}}